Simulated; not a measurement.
{"formula": "ZrCu4Ga", "space_group": "F-43m", "property": "Bader charges", "method": {"name": "r²SCAN, with Bader's analysis of the density", "program": "our DFT code", "known_error": "In our tests on over 100 crystals, our DFT code's and VASP's mean charges of an element differed by 0.01 e in the median, and by about 0.3 e at most, in perchlorates, where our DFT code's match a calculation with all the electrons."}, "notes": ["A Bader charge is not an oxidation state: in a salt it's usually smaller, and in an alloy it also counts how the atoms share the space.", "Our own script averages the atoms' charges, and gives any maximum of the density on a bond between two like atoms of a non-metal or metalloid to those atoms.", "Electrons between the atoms, as in an electride, count as an atom's unless the density has a maximum there."], "values": {"mean_charges_e": {"Zr": 1.54, "Cu": -0.36, "Ga": -0.11}, "mean_basin_volumes_Å3": {"Zr": 14.1, "Cu": 13.0, "Ga": 16.3}}, "structure": {"cell": {"a": 6.908}, "sites": [["Zr", "4a", 0, 0, 0], ["Cu", "16e", 0.625, 0.625, 0.625], ["Ga", "4c", 0.25, 0.25, 0.25]], "relaxed_in": "r²SCAN", "starting_structure": "a calculated one from the Alexandria database"}, "ground_state": {"method": "r²SCAN", "program": "our DFT code", "energy_above_hull_meV_per_atom": 112, "magnetic_order": "none"}, "run_times": {"this_property": ["Our DFT code, r²SCAN single point with Bader charges (6 atoms, 10×10×10 k-mesh): 19 s on 4 vCPUs (Intel Xeon)."]}}